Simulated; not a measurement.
{"formula": "CaLaAu4Zn2", "space_group": "P4/mmm", "property": "orbital make-up of the electronic states", "method": {"name": "r²SCAN, with Löwdin's projections of the states", "program": "our DFT code", "known_error": "In our tests on 61 crystals, our DFT code and VASP agreed within 0.05 eV on a centre and 1 point on a share nine times in ten, but another choice of orbitals often changes a share by 10 to 60% of itself, and typically moves a centre by 0.1 eV, or by 0.3 for an early metal's d and 0.7 for a metal's p."}, "notes": ["Our DFT code projects the states on free atoms' orbitals, made orthogonal by Löwdin's method, and our own script averages over energy, so counts and shares are approximate.", "A shell's centre is the mean energy of the middle 80% of its filled states, over all its element's atoms, and its marks are the means around their 10% and 90% points. Its count includes its share of the bonds, so a formally empty shell has one too.", "In our tests against measurement (in arXiv:1505.05245 and arXiv:2007.11150), r²SCAN put the d states of Zn and Cd 1.6 to 3.2 eV too high.", "Energies are from the Fermi level, and states are counted down to −12 eV, or −17 for La 5d and Zn 3d. A shell may have gaps between its marks, so its centre is a mean and needn't be a level. Weight in a distant band can pull a mark far out, and the centre too.", "Densities of states are of both spins, and are converged to about 5%, except beside narrow peaks and in dips. Those at the Fermi level are averaged over about 0.1 eV, so beside a steep edge they take in its tail.", "The empty d shell of Ca is projected on for the shares, and not for the counts.", "The d shells of Ca and La are wide enough to take in part of the neighbours' states, so their weight in the filled states and at the Fermi level can be too high.", "The f shell of La is empty in the free atom, so its count is mixed in from other states, and its weight in the filled states and at the Fermi level depends much on the projection.", "These states are calculated without spin–orbit coupling, which would split Au 5d."], "caution": "Some of these results are doubtful; see the notes after them.", "structure": {"cell": {"a": 4.936, "c": 6.861}, "sites": [["Ca", "1a", 0, 0, 0], ["La", "1d", 0.5, 0.5, 0.5], ["Au", "4i", 0, 0.5, 0.231], ["Zn", "1b", 0, 0, 0.5], ["Zn", "1c", 0.5, 0.5, 0]], "relaxed_in": "r²SCAN", "starting_structure": "a calculated one from the Open Quantum Materials Database"}, "values": {"filled_shells": {"La 5d": {"electrons_per_atom": 2.6, "centre_eV": -2.98, "lower_mark_eV": -5.9, "upper_mark_eV": -0.4}, "La 4f": {"electrons_per_atom": 0.2, "centre_eV": -2.59, "lower_mark_eV": -5.3, "upper_mark_eV": -0.2}, "Au 5d": {"electrons_per_atom": 9.7, "centre_eV": -4.66, "lower_mark_eV": -5.6, "upper_mark_eV": -3.7}, "Zn 3d": {"electrons_per_atom": 10.0, "centre_eV": -7.45, "lower_mark_eV": -7.6, "upper_mark_eV": -7.2}}, "states_at_the_fermi_level_per_eV_per_atom": 0.46, "mean_states_per_eV_per_atom_in_ranges_from_the_fermi_level": {"−1.5 to 0 eV": 0.3, "−0.3 to 0 eV": 0.37, "0 to 0.3 eV": 0.49, "0 to 1.5 eV": 0.44}, "shares_at_the_fermi_level_percent": {"La 5d": 26, "Ca 3d": 11, "Au 5d": 6, "La 4f": 3, "the rest": 55}, "states_at_the_fermi_level_per_eV_per_atom_of_its_element": {"Ca 3d": 0.41, "La 5d": 0.95, "La 4f": 0.12, "Au 5d": 0.052, "Zn 3d": 0.004}}, "ground_state": {"method": "r²SCAN", "program": "our DFT code", "energy_above_hull_meV_per_atom": 141, "magnetic_order": "none"}, "notes_on_the_results": {"notes": ["Within 1.5 eV of the Fermi level the density of states, per eV and atom and averaged over about 0.1 eV, is highest (0.60) at +0.50 eV. Within 1.5 eV of the Fermi level it is lowest (0.25) at −0.85 eV.", "The rest of the states lies in shells that aren't named, such as most elements' outer s, or in no orbital, as between the atoms. At the Fermi level it is so large that the named shells are a poor description. Most metals' empty p shells aren't projected on, so their neighbours' counts and shares take in part of that weight."]}, "run_times": {"this_property": ["Our DFT code, r²SCAN single point with density of states, 2 runs (8 atoms, 245 k-points, 1,690-point k-mesh for the density of states): 45 to 47 s each on 4 vCPUs (Intel Xeon).", "Of these, the runs added for the analysis of the shells (methods run: r²SCAN) used 3.1 vCPU-minutes.", "Of these, the runs added for the analysis of the Fermi level (methods run: r²SCAN) used 3.0 vCPU-minutes.", "A calculation may also rest on runs that weren't added for it."]}}